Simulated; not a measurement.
{"formula": "Cr2GeO4F2", "space_group": "Pnma", "property": "effective masses", "method": {"name": "r²SCAN+U without spin–orbit coupling or phonons, as the bare bands' conductivity masses, averaged over each edge's carriers at 300 K", "program": "The DFT code and BoltzTraP2 26.3.1"}, "notes": ["A carrier's mass is the harmonic mean over directions.", "The distance to the next band is the least at one k-point, among the states within 0.1 eV of the edge.", "The moments are held in their order, which a real crystal may have lost at 300 K. Another order, even of nearly the same energy, can halve or double a heavy mass.", "Values are capped at 50 mₑ. A heavier mass is only rough, and the interpolation's noise can make it far too light.", "These masses can depend strongly on the U, and with the same U two codes differed by a quarter in one of our tests. Real carriers in such a crystal may hop as small polarons, which are left out.", "Coordinates of k are in the reciprocal axes of the conventional cell.", "The remaining notes are on the crystal's structure and ground state.", "In our tests on oxides, the gap in r²SCAN with a U missed measured ones by 0.5 eV on average, and was about as often too wide as too narrow.", "r²SCAN+U can choose the wrong magnetic order, or give one to a crystal that really has none."], "caution": "Some of these results are doubtful; see the notes after them.", "structure": {"cell": {"a": 9.257, "b": 8.767, "c": 4.871}, "sites": [["Cr", "8d", 0.1304, 0.0828, 0.0928], ["Ge", "4c", 0.4404, 0.25, 0.9013], ["O", "4c", 0.0265, 0.25, 0.2768], ["O", "4c", 0.2512, 0.25, 0.9467], ["O", "8d", 0.0057, 0.586, 0.2197], ["F", "8d", 0.2467, 0.5667, 0.9086]], "relaxed_in": "r²SCAN+U (U = 1 eV on Cr)", "starting_structure": "a guess, made by putting other elements into another crystal's structure, and relaxing or resizing it with learned potentials"}, "values": {"electron_mass_mₑ": 3.5, "electron_masses_by_direction_mₑ": {"along c": 2.8, "along b": 3.1, "along a": 5.3}, "electron_density_of_states_mass_mₑ": 4.9, "effective_density_of_conduction_states_at_300_K_per_cm3": 2.7e+20, "conduction_bottom_at": "near k = (0, 0, 0.39)", "distance_to_the_next_conduction_band_of_its_spin_eV": 0.0, "hole_mass_mₑ": 19, "hole_masses_by_direction_mₑ": {"along b": 12, "along c": 15, "along a": "over 50"}, "hole_density_of_states_mass_mₑ": 23, "effective_density_of_valence_states_at_300_K_per_cm3": 2.8e+21, "valence_top_at": "Γ", "distance_to_the_next_valence_band_of_its_spin_eV": 0.0}, "ground_state": {"method": "r²SCAN+U", "program": "dft", "energy_above_hull_meV_per_atom": 0, "magnetic_order": "antiferromagnetic"}, "notes_on_the_results": {"notes": ["Holes, whose edge lies at Γ: 12.5 mₑ along b, 15.0 along c and 81 along a, with a harmonic mean of 18.9. Their density-of-states mass, with all bands and valleys, is 22.9 mₑ. At the edge's own wavevector, the next band of its spin lies 0.01 eV lower. Among the states within 0.1 eV of the edge, that vertical distance falls to zero."], "on_the_method": {"known_error": "We have no test on magnets or on bands as narrow as its electrons' and holes', whose masses depend strongly on the functional and the U, and whose real carriers often hop as small polarons."}}, "run_times": {"this_property": ["r²SCAN+U single point with band energies, 7 runs (36 atoms, 108 k-points, spin-polarised): from 47 s (bands at 1 k-point) to 6.4 min (bands at 320 k-points) on 16 vCPUs (AMD EPYC), summing to 22 min.", "BoltzTraP2, band interpolation and Boltzmann transport (36 atoms, 36 bands, 458 irreducible k-points): 31 s on 4 vCPUs (AMD EPYC).", "Together these used 5.8 vCPU-hours."]}}